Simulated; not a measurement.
{"formula": "Ti2PdPt", "space_group": "P4/mmm", "property": "a calculation that gave no result", "of": {"calculation": "magnetocrystalline anisotropy", "settings": {"functional": "r2SCAN", "self-consistent": false}}, "method": {"name": "magnetocrystalline anisotropy, for the crystal as relaxed in r²SCAN", "program": "dft"}, "notes": ["The remaining notes are on the crystal's structure and ground state.", "r²SCAN can give a metal moments that are too large, or that the real one lacks, and can choose the wrong order."], "structure": {"cell": {"a": 2.824, "c": 7.728}, "sites": [["Ti", "2g", 0, 0, 0.2517], ["Pd", "1c", 0.5, 0.5, 0], ["Pt", "1d", 0.5, 0.5, 0.5]], "relaxed_in": "r²SCAN", "starting_structure": "a calculated one from the Alexandria database"}, "ground_state": {"method": "r²SCAN", "program": "dft", "energy_above_hull_meV_per_atom": 33, "magnetic_order": "antiferromagnetic"}, "notes_on_the_results": {"notes": ["The anisotropy is not settled, since the spins' response to spin–orbit coupling could not be solved."]}, "run_times": {"this_calculation": ["r²SCAN single point with force-theorem magnetic anisotropy, stopped by an error (4 atoms, 845 k-points, spin-polarised): 27 s on 16 vCPUs (Intel Xeon)."]}}